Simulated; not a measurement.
{"formula": "Rb2CuF6", "space_group": "I4/mmm", "property": "orbital make-up of the electronic states", "method": {"name": "r²SCAN, with Löwdin's projections of the states", "program": "our DFT code", "known_error": "In our tests on 61 crystals, our DFT code and VASP agreed within 0.05 eV on a centre and 1 point on a share nine times in ten, but another choice of orbitals often changes a share by 10 to 60% of itself, and typically moves a centre by 0.1 eV, or by 0.3 for an early metal's d and 0.7 for a metal's p."}, "notes": ["Our DFT code projects the states on free atoms' orbitals, made orthogonal by Löwdin's method, and our own script averages over energy, so counts and shares are approximate.", "A shell's centre is the mean energy of the middle 80% of its filled states, over all its element's atoms, and its marks are the means around their 10% and 90% points. Its count includes its share of the bonds, so a formally empty shell has one too.", "What a shell has below the lowest energy that is counted, as in the 2s bands of N, O and F, is left out, so its count can be short.", "Energies are from the valence-band top, and states are counted down to −12 eV, or −17 for Rb 4p. A shell may have gaps between its marks, so its centre is a mean and needn't be a level. Weight in a distant band can pull a mark far out, and the centre too.", "The shares of the highest filled and the lowest empty state are means over any states that are degenerate with them. Those within 0.3 eV can differ, since a flatter band nearby can outweigh that state.", "The rest of the states lies in shells that aren't named, such as most elements' outer s, or in no orbital, as between the atoms. Most metals' empty p shells aren't projected on, so their neighbours' counts and shares take in part of that weight.", "These states are calculated without spin–orbit coupling, which would split Rb 4p.", "The remaining notes are on the crystal's structure and ground state.", "r²SCAN can choose the wrong magnetic order, or give one to a crystal that really has none."], "caution": "The crystal's structure or ground state is in some doubt; see the notes after the results.", "values": {"filled_shells": {"Rb 4p": {"electrons_per_atom": 6.0, "centre_eV": -7.02, "lower_mark_eV": -7.2, "upper_mark_eV": -6.6}, "Cu 3d": {"electrons_per_atom": 8.6, "centre_eV": -4.3, "lower_mark_eV": -5.7, "upper_mark_eV": -1.3}, "F 2p": {"electrons_per_atom": 5.6, "centre_eV": -2.03, "lower_mark_eV": -4.6, "upper_mark_eV": -1.0}}, "shares_within_0.3_eV_of_the_valence_band_top_percent": {"F 2p": 70, "Cu 3d": 29, "the rest": 2}, "shares_within_0.3_eV_of_the_conduction_band_bottom_percent": {"F 2p": 63, "Cu 3d": 35, "the rest": 2}, "shares_of_the_highest_filled_state_percent": {"F 2p": 70, "Cu 3d": 28, "the rest": 2}, "shares_of_the_lowest_empty_state_percent": {"F 2p": 61, "Cu 3d": 37, "the rest": 2}}, "structure": {"cell": {"a": 6.08, "c": 8.117}, "sites": [["Rb", "4d", 0, 0.5, 0.25], ["Cu", "2a", 0, 0, 0], ["F", "4e", 0, 0, 0.2161], ["F", "8h", 0.216, 0.216, 0]], "relaxed_in": "r²SCAN", "starting_structure": "a calculated one from the Materials Project"}, "ground_state": {"method": "r²SCAN", "program": "our DFT code", "energy_above_hull_meV_per_atom": 0, "magnetic_order": "antiferromagnetic", "kind_of_order_is_decided_in_this_method": false}, "notes_on_the_results": {"notes": ["The highest energy at which Rb 4p holds most of the states is −6.73 eV, and the next band begins 0.75 eV above that.", "The remaining notes are on the crystal's structure and ground state.", "The crystal's relaxation began in space group Fm-3m with 9 atoms in the primitive cell, and didn't keep that symmetry.", "Learned potentials relaxed some other structures of this formula and put them higher, and DFT didn't calculate them, so one may still be lower.", "The magnetic order is undecided, since the lowest states are too close to rank with confidence.", "Without a U, the gap in r²SCAN of a compound with moments on an open d shell can be several times too narrow."]}, "run_times": {"this_property": ["Our DFT code, r²SCAN single point with density of states (18 atoms, 100 k-points, 700-point k-mesh for the density of states, spin-polarised): 1.8 min on 16 vCPUs (Intel Xeon)."]}}